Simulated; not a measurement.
{"formula": "Ba4LaTi5O15", "space_group": "C2/m", "property": "relaxed structure and formation energy", "method": {"name": "r²SCAN+U (U = 1.4 eV on Ti)", "program": "dft", "known_error": "On oxides and halides with a U in our tests, it missed measured formation enthalpies by 0.03 eV per atom and volumes by 1% on average. Its competing phases and elements may have used any of our builds. Put on one zero, their energies agreed within 0.13 meV per atom in nine of ten, but about one magnetic run in fifty ended in another state."}, "notes": ["A learned potential took the relaxation's first steps, and DFT finished it. No distortion of lower symmetry was looked for, except any that an order of spins or orbitals brings, so the crystal may be unstable against one.", "The hull is built from a list of measured and predicted phases of these elements, in the same method. Most of those were relaxed by a learned potential and then loosely by DFT, which in a few left the potential's cell as it was.", "The energies of the metals with a U, and of O₂, F₂ and Cl₂, each have a shift that is fitted to measured formation enthalpies.", "The states at the Fermi level are averaged over about 0.1 eV.", "A label such as Ba1 counts that element's sites, in the structure's order.", "The formation energy is relative to bcc Ba, double hcp La, Ti's fitted energy and O₂'s fitted energy.", "Our list of phases has no other structure of this formula, so none was compared.", "r²SCAN+U can choose the wrong magnetic order, or give one to a crystal that really has none."], "caution": "Some of these results are doubtful; see the notes after them.", "structure": {"cell": {"a": 16.888, "b": 5.644, "c": 6.898, "beta": 105.68}, "sites": [["Ba", "4i", 0.2003, 0, 0.8004], ["Ba", "4i", 0.3997, 0, 0.5968], ["La", "2a", 0, 0, 0], ["Ti", "2c", 0, 0, 0.5], ["Ti", "4i", 0.1998, 0, 0.3015], ["Ti", "4i", 0.4002, 0, 0.0977], ["O", "2b", 0, 0.5, 0], ["O", "4f", 0.25, 0.25, 0.5], ["O", "4i", 0.098, 0, 0.3948], ["O", "4i", 0.2993, 0, 0.1953], ["O", "8j", 0.0481, 0.2445, 0.7075], ["O", "8j", 0.1445, 0.2445, 0.0985]], "relaxed_in": "r²SCAN+U (U = 1.4 eV on Ti)", "before_relaxation": {"source": "a guess, made by putting other elements into another crystal's structure, and relaxing or resizing it with learned potentials", "space_group": "C2/m", "cell": {"a": 16.864, "b": 5.634, "c": 6.889, "beta": 105.73}, "sites": [["Ba", "4i", 0.2003, 0, 0.8002], ["Ba", "4i", 0.3999, 0, 0.5975], ["La", "2a", 0, 0, 0], ["Ti", "2c", 0, 0, 0.5], ["Ti", "4i", 0.1999, 0, 0.3012], ["Ti", "4i", 0.4001, 0, 0.0983], ["O", "2b", 0, 0.5, 0], ["O", "4f", 0.25, 0.25, 0.5], ["O", "4i", 0.0977, 0, 0.3931], ["O", "4i", 0.2996, 0, 0.1965], ["O", "8j", 0.0483, 0.2445, 0.7074], ["O", "8j", 0.1449, 0.2444, 0.0982]]}}, "values": {"formation_energy_eV_per_atom": -3.453, "energy_above_hull_meV_per_atom": 0, "band_gap_eV": 0.0, "states_at_fermi_level_per_eV_per_atom": 0.14, "unenhanced_sommerfeld_coefficient_mJ_per_K2_per_mol_of_atoms": 0.33, "density_g_per_cm3": 6.13, "volume_Å3_per_atom": 12.66, "magnetic_order": "ferromagnetic", "kind_of_order_is_decided_in_this_method": true, "net_moment_μB_per_formula_unit": 0.99, "dimensions_of_bonding": 3, "is_polar": false, "nearest_neighbours_Å": {"Ti–O": 1.98, "La–O": 2.72, "Ba–O": 2.78}, "neighbours": {"Ba1 and Ba2": "12 O at 2.78 to 2.91 Å [BaO₁₂ cuboctahedron]", "La": "12 O at 2.72 to 2.82 Å [LaO₁₂ cuboctahedron]", "Ti1, Ti2 and Ti3": "6 O at 1.98 to 2.01 Å [TiO₆ octahedron, angles 87 to 93°]", "O1": "2 Ti at 1.98 Å (180° apart), 2 La at 2.82 Å and 2 Ba at 2.84 Å", "O2 and O4": "2 Ti at 1.99 to 2.01 Å (178 to 180° apart) and 4 Ba at 2.78 to 2.83 Å", "O3, O5 and O6": "2 Ti at 1.98 to 2.01 Å (175 to 177° apart), 1 La at 2.72 to 2.78 Å and 3 Ba at 2.81 to 2.91 Å"}, "shortest_distances_of_other_pairs_Å": {"Ba–Ti": 3.44, "La–Ti": 3.45, "Ti–Ti": 3.96, "Ba–Ba": 3.96, "Ba–La": 3.98}, "lowest_mixture_of_other_formulas": [{"formula": "Ba2LaTi3O9", "space_group": "Cmmm", "share_of_atoms": 0.6, "formation_energy_eV_per_atom": -3.476, "structure_is_by_analogy": true}, {"formula": "BaTiO3", "space_group": "R3m", "share_of_atoms": 0.4, "formation_energy_eV_per_atom": -3.412, "structure_is_from": "the Materials Project"}], "energy_above_that_mixture_meV_per_atom": -3}, "notes_on_the_results": {"notes": ["Through its 12 O, Ba1 shares faces with 5 Ba, 1 La and 8 Ti, and corners with 9 Ba and 3 La. Through its 12 O, Ba2 shares faces with 4 Ba, 2 La and 8 Ti, and corners with 10 Ba and 2 La. Through its 12 O, La shares faces with 6 Ba and 8 Ti, and corners with 10 Ba and 2 La. Through their 6 O, Ti1 and Ti3 each share faces with 6 Ba and 2 La, and corners with 6 Ti (Ti–O–Ti 175 to 180°). Through its 6 O, Ti2 shares faces with 7 Ba and 1 La, and corners with 6 Ti (Ti–O–Ti 175 to 180°).", "The relaxed crystal is itself among the listed phases, one built by analogy with a form of Sr₄LaTi₅O₁₅.", "Occupations of the d shells' natural orbitals, out of 1 for each spin, with U = 1.4 eV on Ti: Ti1, majority 0.28 × 2, 0.23 × 2, 0.22 and minority 0.27 × 2, 0.16 × 3; Ti2, majority 0.27 × 2, 0.25, 0.24, 0.23 and minority 0.27 × 2, 0.15 × 3; Ti3, majority 0.28 × 2, 0.23 × 3 and minority 0.27 × 2, 0.16 × 2, 0.15.", "The electrons with a U may settle in several states, and this is the lowest that a search found in this cell.", "Its Fermi level lies about 0.4 eV above a gap of about 2.4 eV, with 1 electron between them for every 25 atoms. A functional without exact exchange, or a high symmetry, can spread out a carrier that the real crystal traps.", "The crystal comes out as a metal with its U, which suits insulators: a U favours moments, and an order of charges or orbitals that would open a gap can be missed."]}, "run_times": {"relaxation_and_ground_state": ["The learned potential PET-MAD, first guess at the structure, which DFT may not use (25 atoms): 16 s on 4 vCPUs (AMD EPYC).", "r²SCAN+U single point, 20 runs: from 10 s (25 atoms, 100 k-points, light settings) to 52 s (25 atoms, 315 k-points, spin-polarised) on 16 vCPUs (AMD EPYC), summing to 8.0 min.", "r²SCAN+U single point, 2 runs (25 atoms, 20 k-points, spin-polarised, light settings): 22 to 26 s each on 4 vCPUs (AMD EPYC).", "r²SCAN+U search for the lowest filling of the orbitals, 2 runs (25 atoms, 9 k-points, spin-polarised, light settings): 27 to 28 s each on 4 vCPUs (AMD EPYC).", "r²SCAN+U relaxation, 2 runs (25 atoms, 144 k-points, spin-polarised, 5 steps): 42 to 53 s each on 16 vCPUs (AMD EPYC).", "r²SCAN+U single point with band energies, 2 runs (25 atoms, 315 k-points, spin-polarised): 43 s (bands at 40 k-points) and 71 s (bands at 216 k-points) on 16 vCPUs (AMD EPYC).", "Together these used 3.2 vCPU-hours."]}}